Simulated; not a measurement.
{"title": "Diffusion of Ge through orthorhombic MoN, by Mo vacancies", "series": ["Ge in conducting nitrides, on a metal's site", "Guests in orthorhombic MoN, on the Mo site"], "method": "Plane-wave PAW DFT in our DFT code, in a neutral periodic cell of the ideal crystal, of fixed size, at 0 K, with no zero-point energy or spin–orbit coupling. The learned potential PET-OMat-S 1.0 proposed starting structures, and gives none of the values. r²SCAN relaxed them with quicker settings: a 2×2×2 k-mesh, a smearing of 0.2 eV, coarser grids, larger cores for a host's late metals, and plane waves that fade out around 390 eV. r²SCAN's energies are single points at those structures, on a 7×7×6 mesh (interpolated from a coarser one) with that cutoff at 510 eV and a search for lower electronic and magnetic states, and are extrapolated from a smearing of 0.1 eV to none. PBEsol, RPBE and optB86b-vdW gave single points on the coarse mesh, with spin only where r²SCAN has moments and with those structures stretched to each one's own lattice, and take r²SCAN's correction for the mesh.", "search": "The potential found 22 forms and tried 116 paths between them. r²SCAN then made 20 relaxations, screened the saddles that could matter by single points, and made 14 climbing-image elastic bands, from bent starts. No saddle's vibrations were calculated. The search allows one vacancy, within 4.8 Å of the guest, and at most one host atom on a wrong site, so it leaves out clusters of vacancies. This is diffusion through the perfect lattice, while in a real film grain boundaries are often much faster.", "definitions": "The migration barrier is the highest saddle of the lowest path found on which the guest can travel without end, over the defect's lowest form. The pair has to travel as a whole, so the vacancy must also get round the guest, or leave it and come back. A binding energy is positive where the two attract. The activation energies are the highest saddle over the lone guest on its site, with and without the cost of making the vacancy, and hold at low temperature while few guests are paired. But where a vacancy costs less than the binding energy, most guests on these sites are paired in equilibrium, so the one with equilibrium vacancies counts from the pair, and equals the migration barrier. Clusters aren't allowed for. A guest that prefers another sort of site has to pay that difference too. A removed host atom goes to a reservoir at either of two limits. Each is where the host meets that pure element (body-centred cubic Mo; N₂ gas) or, if that comes first, where the other element's vacancies cost nothing. Each method has its own limits, which are named as in r²SCAN. These are outer bounds, which ignore antisites, the host's other compounds and any that the guest would form. A relaxation volume is by how much the defect would swell the crystal at a fixed shape (which the bulk modulus also assumes), and directions are on the conventional cell's three axes.", "known_errors": "Against measurements, the main method's activation energies with equilibrium vacancies, taken at a pure element's chemical potential or midway between the two and not at these records' narrower limits, were 51% off on average (2.25 eV, and at worst 101% too high, for Mo in MoSi₂) for 10 cases in TiC, ZrC, NbC, NiAl, MoSi₂, TiSi₂, CoSi₂ and TiN, and 9 were too high. That misses our mark for the values. The other functionals erred alike. The cell's size and the search's limits explain a part. The rest, which wasn't tested, is probably that real samples are off stoichiometry, and diffuse by clusters of defects or along boundaries. So diffusion in a real film may be many decades faster. The barrier wasn't checked apart from the other terms. In tests, a final mesh 1.6 times as dense moved 9 barriers by 0.01 eV on average (0.4% of their size, and 0.03 eV at most), and 21 vacancies' formation energies by 0.03 eV on average (1.4% of their size, and 0.13 eV at most). Cells of twice the size moved 14 barriers by 0.09 eV on average (3.0% of their size, and 0.39 eV at most), and 12 vacancies' formation energies by 0.07 eV on average (2.3% of their size, and 0.29 eV at most). VASP in our DFT code's place moved 7 barriers by 0.01 eV on average (0.3% of their size, and 0.02 eV at most), and 4 vacancies' formation energies by 0.01 eV on average (0.3% of their size, and 0.02 eV at most). The search can miss a lower path or form. Of 53 routes that a test searched again, twice as hard and with other potentials, 4 ended with a saddle or a resting form over 0.1 eV lower, and 2 with one that much higher, by up to 23% of the barrier. Binding energies are less sure in proportion. The denser mesh moved 7 of them by 0.03 eV on average (9% of their size, and 0.06 eV at most), and the larger cells moved 10 by 0.04 eV (10%, and 0.14 eV at most).", "doubts": ["Some of these results are doubtful; see the notes after them."], "host": {"name": "orthorhombic MoN", "structure": "MnP type, a distortion of the NiAs stacking, as a model of the hexagonal δ phase, which is unstable at 0 K in r²SCAN", "space_group": "Pnma (62)", "r²SCAN lattice constants, Å": [5.619, 2.854, 5.016], "r²SCAN bulk modulus, GPa": 355, "supercell": "96 sites, at least 10.24 Å from their images", "formation energy, eV per atom": {"r²SCAN": -0.51, "PBEsol": -0.61, "RPBE": -0.22, "optB86b-vdW": -0.59}, "r²SCAN mean Bader charges, e": {"Mo": 1.48, "N": -1.48}, "r²SCAN chemical potentials, in eV from the pure elements'": {"Mo-rich": {"Mo": 0.0, "N": -1.03}, "N-rich": {"Mo": -1.03, "N": 0.0}}}, "values": {"migration barrier, eV": {"r²SCAN": 2.78, "PBEsol": 3.03, "RPBE": 2.65, "optB86b-vdW": 2.9}, "vacancy's formation energy, eV": {"against pure Mo": {"r²SCAN": 1.04, "PBEsol": 1.07, "RPBE": 0.53, "optB86b-vdW": 1.07}, "Mo-rich": {"r²SCAN": 1.04, "PBEsol": 1.07, "RPBE": 0.53, "optB86b-vdW": 1.07}, "N-rich": {"r²SCAN": 0.01, "PBEsol": 0.0, "RPBE": 0.09, "optB86b-vdW": 0.0}}, "activation energy with equilibrium vacancies, eV": {"Mo-rich": {"r²SCAN": 2.78, "PBEsol": 3.33, "RPBE": 2.65, "optB86b-vdW": 3.17}, "N-rich": {"r²SCAN": 2.78, "PBEsol": 3.03, "RPBE": 2.65, "optB86b-vdW": 2.9}}, "binding energy of the lowest pair, eV": {"r²SCAN": 1.1, "PBEsol": 0.77, "RPBE": 0.84, "optB86b-vdW": 0.81}, "activation energy at a fixed concentration of vacancies, eV": {"r²SCAN": 1.68, "PBEsol": 2.26, "RPBE": 1.81, "optB86b-vdW": 2.09}, "r²SCAN binding energy of a pair 4.04 Å apart, partly with the quicker settings, eV": 0.12, "the path's highest hop that moves the guest": {"in which": "an atom of Mo moves 1.78 Å and the guest moves 1.02 Å", "its top over the lowest pair, eV": {"r²SCAN": 2.78, "PBEsol": 3.03, "RPBE": 2.65, "optB86b-vdW": 2.9}}, "directions": "That barrier is for travel along [0 1 0] or any equivalent. A vacancy that goes further than 4.8 Å from the guest wasn't tried, and might open more directions at that barrier.", "migration barrier in all three dimensions (an upper bound), eV": {"r²SCAN": 3.44, "PBEsol": 3.55, "RPBE": 3.16, "optB86b-vdW": 3.43}, "agreement": "r²SCAN, PBEsol, RPBE and optB86b-vdW put the migration barrier from 2.65 to 3.03 eV, a spread of 14% of r²SCAN's value."}, "rates": {"about": "Each is log₁₀ of a rate in s⁻¹, as ν exp(−E/kT) with that functional's energy. ν is 5.6 THz, the frequency in a sine-shaped well of the limiting hop's r²SCAN height, length and mass. That leaves out the entropy and the number of equivalent hops, which can add two or more decades, and an error of 0.1 eV is 0.75 decades at 400 °C.", "one pair's passages over the highest saddle": {"100 °C": {"r²SCAN": -24.7, "PBEsol": -28.1, "RPBE": -23.0, "optB86b-vdW": -26.4}, "400 °C": {"r²SCAN": -8.0, "PBEsol": -9.9, "RPBE": -7.1, "optB86b-vdW": -9.0}, "800 °C": {"r²SCAN": -0.3, "PBEsol": -1.5, "RPBE": 0.3, "optB86b-vdW": -0.9}}}, "the lowest form, in r²SCAN": {"form": "The guest lies off the sites, 0.96 Å from the nearest. Empty sites: Mo (1.0 Å from the guest), Mo (1.9 Å from the guest).", "guest's nearest atoms' distances, Å": {"N": [1.83, 1.83, 1.86]}, "guest's Bader charge, e": 1.62, "guest's Bader volume, Å³": 10.3, "guest's moment, μB": 0.0, "relaxation volume, Å³": -2.3, "atoms around the guest (x y z from it, Å)": "N -0.64 1.53 0.78; N -0.64 -1.52 0.78; N -0.37 0.00 -1.82; Mo 1.01 -1.34 2.24; Mo 1.01 1.33 2.24; N 2.32 -1.44 -0.92; N 2.33 1.44 -0.93; Mo 0.97 -2.89 0.05; Mo 0.97 2.90 0.05; N 2.62 0.00 1.60; Mo 0.99 1.50 -2.72; Mo 0.99 -1.49 -2.74; N -0.35 -0.01 3.26; N -0.33 -2.86 -1.72; N -0.33 2.86 -1.72; Mo -1.84 1.40 2.55; Mo -1.85 -1.41 2.55; Mo -1.88 -2.90 -0.25; Mo -1.86 -1.53 -2.49; Mo -1.88 2.90 -0.25; Mo -1.87 1.54 -2.50"}, "the highest saddle, in r²SCAN": {"on a hop in which": "an atom of Mo moves 1.78 Å and the guest moves 1.02 Å", "guest's nearest atoms' distances, Å": {"N": [1.88, 1.95, 1.95], "Mo": [2.36]}, "guest's Bader charge, e": 1.43, "guest's Bader volume, Å³": 9.0, "guest's moment, μB": 0.0, "relaxation volume, Å³": 1.0, "atoms around the guest (x y z from it, Å)": "N 1.16 -1.40 -0.47; N -1.44 0.04 -1.30; N 1.16 1.48 -0.53; Mo -0.38 0.51 2.27; N -1.59 -1.37 1.32; N 1.52 0.06 2.03; N -1.77 1.57 1.30; Mo 2.72 0.12 0.28; Mo -0.14 -1.48 -2.34; Mo -0.13 1.58 -2.31; Mo -2.96 -0.02 0.27; Mo -0.15 -2.94 0.56; Mo -0.15 2.99 0.58; N 1.29 0.05 -2.96; N -1.45 -2.78 -1.22; N -1.44 2.90 -1.22"}, "path": {"about": "Energies here are r²SCAN's with the quicker settings, over form A, which is the lowest with the final ones. These hops can be repeated without end, and each round advances the guest by 1.43 Å along [0 1 0] on average.", "forms": {"A": {"energy, eV": 0.0, "form": "The guest lies off the sites, 0.96 Å from the nearest. Empty sites: Mo (1.0 Å from the guest), Mo (1.9 Å from the guest)."}, "B": {"energy, eV": 0.33, "form": "The guest is on a site of Mo, 0.46 Å from its centre. Empty site: Mo (2.2 Å from the guest)."}, "C": {"energy, eV": 2.04, "form": "The guest is on a site of Mo, 0.64 Å from its centre. Empty or shared sites: Mo (3.2 Å from the guest), Mo (3.2 Å from the guest). An atom of Mo (2.4 Å from the guest) lies off the sites, 1.94 Å from an atom of N."}}, "hops": [{"from": "B", "to": "C", "in which": "an atom of Mo moves 1.78 Å and the guest moves 1.02 Å", "top, eV": 2.79}, {"from": "C", "to": "B", "in which": "an atom of Mo moves 1.78 Å and the guest moves 1.02 Å", "top, eV": 2.79}, {"from": "B", "to": "B", "in which": "the guest moves 1.75 Å", "top, eV": 0.56}]}, "notes_on_the_results": {"doubts": ["With the quicker settings the perfect supercell distorts by itself, and gains 0.07 eV. Its defects may distort it differently, so their energies are uncertain by about that much.", "The final run for the highest saddle fell 0.03 eV into another electronic or magnetic state, and the atoms weren't relaxed again.", "The final run for another saddle fell 0.11 eV into another electronic or magnetic state, and the atoms weren't relaxed again."]}, "run_times": ["r²SCAN relaxation of the perfect supercell, in our DFT code (96 atoms): 48 s on 16 vCPUs (AMD EPYC).", "r²SCAN single points at the full cutoff, on the fine mesh with a search for lower electronic states, and on the coarse mesh, in our DFT code, 2 runs (95 to 96 atoms): 509 to 607 s each on 16 vCPUs (AMD EPYC).", "single points in PBEsol, RPBE, optB86b-vdW, in our DFT code, 2 runs (95 to 96 atoms): 63 to 98 s each on 8 vCPUs (AMD EPYC).", "relaxations of a reference crystal or molecule in each functional, in our DFT code, 8 runs (1 to 8 atoms): 6 to 66 s each on 8 vCPUs (AMD EPYC).", "a search for forms and paths with the learned potential PET-OMat-S 1.0, which only proposes structures (95 atoms): 1,178 s on 8 vCPUs (AMD EPYC).", "a stretch of the search for the lowest path, which is many r²SCAN relaxations and elastic bands, in our DFT code (95 atoms): 258 s on one H100.", "r²SCAN single points at the full cutoff, on the fine mesh with a search for lower electronic states, and on the coarse mesh, in our DFT code, 8 runs (95 to 96 atoms): 36 to 45 s each on one H100.", "single points in PBEsol, RPBE, optB86b-vdW, in our DFT code, 2 runs (95 to 96 atoms): 10 to 106 s each on one H100.", "a search for single sites' forms with the learned potential PET-OMat-S 1.0, which only proposes structures, 2 runs (95 to 96 atoms): 55 to 493 s each on 4 vCPUs (AMD EPYC).", "r²SCAN relaxations of one site, in our DFT code, 2 runs (95 to 96 atoms): 68 to 110 s each on 8 vCPUs (AMD EPYC, AMD EPYC 9755)."]}